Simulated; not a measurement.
{"formula": "Ba2SrAl2Sb4", "space_group": "C2/m", "property": "band gap", "method": {"name": "HSE06, without phonons or spin–orbit coupling, but for the values that name the coupling", "program": "dft", "known_error": "In our tests on 27 semiconductors to which it gave under 1 eV, HSE06 missed the measured gap by 0.2 eV on average."}, "notes": ["HSE06's band edges were sought on its k-mesh, at points where the ground state's bands lie at or near their edges, and where its own levels pointed to a narrower gap. So a place that symmetry doesn't fix is usually taken from those bands, and is only rough.", "The change that spin–orbit coupling makes to the gap is from HSE06 made self-consistent with it.", "Coordinates of k are in the reciprocal axes of the conventional cell."], "caution": "Some of these results are doubtful; see the notes after them.", "values": {"band_gap_eV": 0.24, "gap_type": "indirect", "valence_top_at": "near k = (1, 0.12, 0)", "conduction_bottom_at": "zone-boundary point k = (1, 0, 0)", "least_direct_gap_eV": 0.31, "least_direct_gap_at": "zone-boundary point k = (1, 0, 0)", "band_gap_with_spin_orbit_eV": 0.22, "least_direct_gap_with_spin_orbit_eV": 0.26}, "structure": {"cell": {"a": 17.129, "b": 4.473, "c": 8.34, "beta": 109.81}, "sites": [["Ba", "4i", 0.1258, 0, 0.5483], ["Sr", "2a", 0, 0, 0], ["Al", "4i", 0.3299, 0, 0.024], ["Sb", "4i", 0.2117, 0, 0.1875], ["Sb", "4i", 0.4753, 0, 0.2663]], "relaxed_in": "r²SCAN+rVV10", "starting_structure": "a calculated one from the Alexandria database"}, "ground_state": {"method": "r²SCAN+rVV10", "program": "dft", "energy_above_hull_meV_per_atom": 15, "band_gap_eV": 0.05, "band_gap_with_spin_orbit_eV": 0.0, "magnetic_order": "none"}, "notes_on_the_results": {"notes": ["At their nearest, the two edges' k-points lie 0.17 Å⁻¹ apart.", "In so narrow a gap the coupling may have inverted the bands, which this calculation doesn't check."]}, "run_times": {"this_property": ["HSE06 single point with band energies, 8 runs (9 atoms): from 12 s (16 k-points, bands at 4 k-points) to 29 s (72 k-points, bands at 4 k-points) on 16 vCPUs (AMD EPYC), summing to 2.6 min.", "HSE06+SOC single point with band energies, 3 runs (9 atoms, 30 k-points): from 2.1 min (bands at 2 k-points) to 2.7 min (bands at 7 k-points) on 16 vCPUs (AMD EPYC), summing to 7.0 min.", "Together these used 2.6 vCPU-hours."]}}